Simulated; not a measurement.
{"formula": "Mo2TeSe3", "space_group": "P-6m2", "property": "lattice thermal conductivity", "of": {"temperature_K": 300}, "method": {"name": "the phonons' Boltzmann equation with three-phonon, four-phonon and isotope scattering, and wave-like tunnelling between branches, on forces from r²SCAN+rVV10", "program": "The DFT code, phono3py 4.13 and FourPhonon 1.3, with our own scripts for the force constants", "known_error": "In our test of r²SCAN+rVV10 near 300 K on 14 crystals of layers or chains, and none of molecules, it was typically a factor of 1.4 from the measured value, and mostly too high."}, "notes": ["Te and Se are ordered here on sites with like surroundings, over which a real sample may mix them at random. The conductivity is the ordered model's. Scattering by disorder is left out, so the disordered alloy's may be several times lower, above all where it mixes unlike masses.", "The conductivity is a mean over directions, for the perfect lattice as it is at 0 K, whether or not that survives to this temperature.", "The force constants were fitted to the forces in 90 randomly displaced supercells, with Born charges found by perturbation theory with r²SCAN.", "Across weak bonds the value is the least sure: in three layered crystals, other random supercells moved it by 11 to 24%, and the ratio of the best direction to the worst by up to 37%.", "The strongest bonds set the cubic forces' share, which says little of a loosely held atom.", "The carriers' medians are weighted by the heat that each mode carries, and that of the free path needn't be the product of the other two. These medians follow whichever modes still carry the heat, so more scattering can raise them.", "The carriers' speed along a direction is only its part that way, and the figures that name no direction are of the mean.", "Branches are counted from the lowest at each wavevector.", "The phonons' mesh has 675 wavevectors, and a listed mode's share of the heat is that of all its equivalent wavevectors together. The modes nearest Γ also stand for the longer waves that the mesh misses, so their shares, and those of the lowest frequencies, depend on the mesh.", "The grains' walls are taken to scatter every phonon. The values by axis within one grain include tunnelling.", "An element's sites are numbered in the order in which the structure lists them.", "Wavevectors q are in the reciprocal axes of the conventional cell.", "The values leave out spin–orbit coupling.", "The remaining notes are on the crystal's structure and ground state.", "Without spin–orbit coupling, a narrow gap in r²SCAN+rVV10 of a compound of Sb, Te, Hg or Tl can be too wide as well as too narrow."], "caution": "Some of these results are doubtful; see the notes after them.", "structure": {"cell": {"a": 3.361, "c": 26.754}, "sites": [["Mo", "1a", 0, 0, 0], ["Mo", "1b", 0, 0, 0.5], ["Mo", "2h", "1/3", "2/3", 0.2428], ["Te", "2h", "1/3", "2/3", 0.4303], ["Se", "2g", 0, 0, 0.1815], ["Se", "2g", 0, 0, 0.3041], ["Se", "2h", "1/3", "2/3", 0.0613]], "relaxed_in": "r²SCAN+rVV10", "starting_structure": "a calculated one from the Alexandria database"}, "values": {"conductivity_W_per_m_K": 26, "conductivity_by_axis_W_per_m_K": {"a": 39, "b": 39, "c": 1.2}, "isotopically_pure_conductivity_W_per_m_K": 29, "conductivity_in_100_nm_grains_W_per_m_K": 12, "conductivity_by_axis_within_one_100_nm_grain_W_per_m_K": {"a": 18, "b": 18, "c": 0.39}, "frequency_below_which_heat_is_carried_in_100_nm_grains_cm-1": {"50%": 82, "90%": 132}, "percent_of_heat_by_the_lowest_three_branches_in_100_nm_grains": 23, "lattice_thermal_diffusivity_mm2_per_s": 15, "isochoric_heat_capacity_MJ_per_m3_K": 1.76, "heat_carriers": {"median_free_path_nm": 110, "median_speed_km_per_s": 2.7, "median_lifetime_ps": 30, "percent_of_heat_capacity_that_carries_half_the_heat": 3.3}, "heat_carriers_along_the_best_direction": {"median_speed_km_per_s": 2.2, "median_lifetime_ps": 30, "percent_of_heat_capacity_that_carries_half_the_heat": 2.1}, "heat_carriers_along_the_worst_direction": {"median_speed_km_per_s": 1.4, "median_lifetime_ps": 130, "percent_of_heat_capacity_that_carries_half_the_heat": 0.09}, "frequency_below_which_heat_is_carried_cm-1": {"50%": 64, "90%": 120}, "percent_of_heat_by_frequency_cm-1": {"0 to 20": 3, "20 to 40": 21, "40 to 60": 22, "60 to 80": 20, "80 to 100": 13, "100 to 120": 11, "120 to 140": 6, "over 140": 4}, "percent_of_heat_by_branch": {"1": 8, "2": 8, "3": 8, "4": 8, "5": 6, "6": 8, "7 to 36": 55}, "modes_that_carry_the_most_heat": [{"branch": 8, "at": "q = (1/15, 0, 1/3)", "equivalent_wavevectors": 12, "frequency_cm-1": 38, "speed_km_per_s": 4.3, "lifetime_ps": 120, "percent_of_heat": 4.5}, {"branch": 8, "at": "q = (1/15, 0, 0)", "equivalent_wavevectors": 6, "frequency_cm-1": 38, "speed_km_per_s": 4.7, "lifetime_ps": 140, "percent_of_heat": 3.6}, {"branch": 9, "at": "q = (1/15, 0, 1/3)", "equivalent_wavevectors": 12, "frequency_cm-1": 40, "speed_km_per_s": 3.7, "lifetime_ps": 100, "percent_of_heat": 2.0}, {"branch": 3, "at": "q = (1/15, 0, 1/3)", "equivalent_wavevectors": 12, "frequency_cm-1": 24, "speed_km_per_s": 2.8, "lifetime_ps": 120, "percent_of_heat": 1.8}, {"branch": 12, "at": "q = (1/15, 0, 1/3)", "equivalent_wavevectors": 12, "frequency_cm-1": 45, "speed_km_per_s": 3.8, "lifetime_ps": 74, "percent_of_heat": 1.7}, {"branch": 11, "at": "q = (1/15, 0, 1/3)", "equivalent_wavevectors": 12, "frequency_cm-1": 44, "speed_km_per_s": 3.7, "lifetime_ps": 68, "percent_of_heat": 1.5}, {"branch": 4, "at": "q = (1/15, 0, 1/3)", "equivalent_wavevectors": 12, "frequency_cm-1": 27, "speed_km_per_s": 2.7, "lifetime_ps": 140, "percent_of_heat": 1.4}, {"branch": 1, "at": "q = (1/15, 0, 0)", "equivalent_wavevectors": 6, "frequency_cm-1": 14, "speed_km_per_s": 2.0, "lifetime_ps": 150, "percent_of_heat": 1.3}], "heat_capacity_weighted_anharmonic_linewidth_percent_of_frequency": 0.36, "cubic_forces_at_classical_thermal_displacements_percent_of_harmonic": 12, "four_phonon_percent_of_heat_carrying_phonons_scattering": 2, "tunnelling_percent_of_conductivity": 0}, "ground_state": {"method": "r²SCAN+rVV10", "program": "dft", "energy_above_hull_meV_per_atom": 23, "magnetic_order": "none"}, "notes_on_the_results": {"notes": ["The conductivity would be 2% higher without four-phonon scattering, and 14% lower in the relaxation-time approximation.", "Our own correction for the longest sound waves, which phono3py's mesh samples poorly, gives 6% of the conductivity.", "By the fitted force constants, the lowest optical mode at Γ is 16 cm⁻¹, moving the atoms mostly perpendicular to c, with 35% of its kinetic energy on Te, 33% on Mo (19% on Mo1 and 13% on Mo2) and 32% on Se (32% on Se3); and the lowest mode of the waves that double the cell, at A, is 8 cm⁻¹, moving the atoms mostly perpendicular to c, with 42% of its kinetic energy on Te, 32% on Mo (16% on Mo3 and 16% on Mo2) and 26% on Se (13% on Se2 and 13% on Se1). Under 40 cm⁻¹ the fit can be off by tens of cm⁻¹, and can hide a weak instability. A mode can be low because its atoms are heavy, so these shares needn't show which atom is held most loosely.", "In its harmonic spectrum, by frozen waves, a mode at Γ or on the zone's boundary is too soft, beside the calculation's noise, to be sure of its frequency or that it's real."]}, "run_times": {"this_property": ["Drawing of randomly displaced supercells: 1 s on 4 vCPUs (AMD EPYC).", "r²SCAN+rVV10 single point, 94 runs: from 7 s (36 atoms, 9 k-points) to 78 s (60 atoms, 10 k-points) on 16 vCPUs, summing to 38 min.", "r²SCAN DFPT permittivity and Born charges with their ground state (12 atoms, 242 k-points, further k-points of its own for the field's response): 73 s on 16 vCPUs (Intel Xeon).", "phono3py and FourPhonon, phonon Boltzmann transport with three-phonon scattering and randomly sampled four-phonon processes, after a fit of force constants to given forces (12 atoms, 675 three-phonon q-points): 4.8 min on 16 vCPUs (AMD EPYC).", "Together these used 12 vCPU-hours."]}}